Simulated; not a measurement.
{"material": "amorphous SiO₂ on monolayer MoS₂", "family": "amorphous insulators on monolayer channels", "design": {"channel": "MoS2", "host": "Si", "guest": null, "share": 0.4, "nitrogen": 0}, "what": "one periodic stack of amorphous SiO₂ and monolayer MoS₂, with two interfaces", "formula": "Mo12H8O88S24Si42", "method": "A stack is periodic, with one perfect trigonal prismatic sheet of 12 formula units between the two faces of a film of the insulator. The film was melted and quenched alone by the learned potential PET-MAD, with every mass set to 25 u, and four hydrogens on each face, which extra anions balance (two H₂O in an oxide). Restraints kept it within 21 Å, the anions apart, and each hydrogen on an anion near its face. That potential, with D3's dispersion, laid the sheet on the film and set the stack's height. Then r²SCAN+rVV10 relaxed its atoms for up to about eight steps at Γ, and r²SCAN at one other k-point lined up the sheet and the film's middle by the potentials at their atoms. The insulator's edges are medians over 6 cells of the glass alone, which PET-MAD quenched and r²SCAN relaxed. They are from PBE0 with 1/ε∞ of exact exchange, in one snapshot of PET-MAD's zero-point and 300 K vibrations. The sheet is cut from the 2H crystal, as r²SCAN+rVV10 relaxes that. Its edges are the free sheet's in HSE06, each moved as spin–orbit coupling moves r²SCAN's. The code is our DFT code, but for the crystal, the spin–orbit shifts and the glass's ε∞, which are VASP's.", "check_against_measurements": {"summary": "This method failed its check, against 20 barriers for holes by photoemission on MoS₂ and WS₂ of one or more layers. A change of insulator was 1.31 eV off (root mean square), where 0.5 was allowed and predicting no change gives 1.28. The values were 1.0 eV off, and the worst, one each of TiO₂ and ZnO, 2.5 eV. Three changes of channel on silica were 0.95 eV off, against 0.57. Six conduction edges by internal photoemission were from 0.4 eV too low to 1.4 eV too high. These figures are from before hydrogen was tethered to the anions in the melt. The channel's gap, which the barrier for electrons subtracts, is unchecked, as are the density, the permittivity and the bonds.", "properties": {}}, "caveats": ["The barriers rest on the dipoles of the film's faces, which the potential and the assumed amount of hydrogen set, and the standard errors leave that out. The potential feels no long-range field, and nothing keeps a film unpolarised. So a stack's barriers are for the film's middle, between faces whose own can differ by 2 eV. An insulator that is grown on a sheet may meet it quite differently, and its screening of the sheet's gap isn't included.", "A stack has a gap if r²SCAN gives it over 0.3 eV at its one k-point. The others are averaged in, and the mean is unsound if they are the majority.", "By our own rule, a cell is partly crystallised if its cations' strongest Bragg peak is over half a perfect crystal's. Glassy ones have 0.15 to 0.4 of it, and some lie between.", "The hybrid's gaps of these glasses can miss those of real films by about 2 eV either way. Silica's is 9.9 eV against a measured 8.9 (Afanas'ev and Stesmans, 2000).", "The quick quench leaves defects in some films, such as molecules of water, or silicon with under four anions."], "against_photoemission": "In this design's mean, the insulator's conduction edge over the channel's valence edge is 1.62 eV above one group's measured value. In this design's estimate for four sheets, against channels of more than one layer, the insulator's conduction edge over the channel's valence edge is 1.18 eV above one group's measured value.", "this_stack": {"electron_barrier_ev": null, "hole_barrier_ev": 3.151, "r2scan_gap_at_one_k_point_ev": 1.928}, "mean_of_all_stacks": {"electron_barrier_ev": null, "hole_barrier_ev": 4.207, "percent_with_a_gap": 75.0}, "partly_crystallised": false, "strongest_bragg_peak_of_the_cations": 0.216, "closest_pair_across_without_hydrogen": {"atoms": "S–O", "angstrom": 3.0}, "hydrogens_on_no_anion": 0, "quench_ps": 13.8, "structure_from_learned_potential": {"lattice_angstrom": [[11.0, 0.0, 0.0], [-5.5, 9.526, 0.0], [0.0, 0.0, 27.292]], "sites_fractional": [["Mo", 0.1591, 0.6928, 0.0576], ["S", 0.8266, 0.3595, 0.0009], ["S", 0.8262, 0.3601, 0.1148], ["Mo", 0.3269, 0.0284, 0.058], ["S", 0.9922, 0.6927, 0.0007], ["S", 0.9927, 0.693, 0.1146], ["Mo", 0.1604, 0.1952, 0.0586], ["S", 0.8273, 0.8606, 0.0004], ["S", 0.8261, 0.8589, 0.1143], ["Mo", 0.3267, 0.5261, 0.0575], ["S", 0.9941, 0.1942, 0.0012], ["S", 0.9926, 0.1941, 0.1151], ["Mo", 0.4936, 0.8605, 0.0575], ["S", 0.1593, 0.5262, 0.0007], ["S", 0.1604, 0.5275, 0.1146], ["Mo", 0.4934, 0.3602, 0.0578], ["S", 0.1601, 0.0304, 0.002], ["S", 0.1597, 0.0271, 0.1151], ["Mo", 0.6605, 0.6925, 0.0569], ["S", 0.3265, 0.3593, 0.0009], ["S", 0.328, 0.3615, 0.1151], ["Mo", 0.8267, 0.0266, 0.0578], ["S", 0.4931, 0.6933, 0.0003], ["S", 0.495, 0.6939, 0.1136], ["Mo", 0.6602, 0.1935, 0.0578], ["S", 0.3262, 0.8612, 0.0012], ["S", 0.3257, 0.8607, 0.1139], ["Mo", 0.8256, 0.5257, 0.0577], ["S", 0.4938, 0.1937, 0.0009], ["S", 0.4941, 0.1942, 0.1149], ["Mo", 0.993, 0.8601, 0.0577], ["S", 0.6597, 0.5254, 0.0005], ["S", 0.6599, 0.5271, 0.1144], ["Mo", 0.9929, 0.3601, 0.0579], ["S", 0.6604, 0.0273, 0.0007], ["S", 0.6594, 0.0266, 0.1147], ["O", 0.3543, 0.2052, 0.869], ["Si", 0.3491, 0.1463, 0.4497], ["O", 0.6806, 0.7252, 0.7993], ["O", 0.8913, 0.935, 0.4077], ["Si", 0.8364, 0.7534, 0.8005], ["O", 0.5611, 0.8905, 0.6077], ["Si", 0.3602, 0.1072, 0.8267], ["Si", 0.9255, 0.2964, 0.7007], ["O", 0.2802, 0.4414, 0.4343], ["O", 0.631, 0.3448, 0.711], ["Si", 0.8211, 0.4021, 0.4338], ["Si", 0.1918, 0.3771, 0.6551], ["Si", 0.4, 0.5757, 0.4055], ["Si", 0.6512, 0.5196, 0.3791], ["O", 0.6095, 0.7561, 0.5468], ["O", 0.9359, 0.5982, 0.571], ["O", 0.4502, 0.7137, 0.4385], ["Si", 0.8575, 0.7759, 0.42], ["Si", 0.97, 0.5832, 0.8011], ["O", 0.7125, 0.5946, 0.5514], ["Si", 0.4031, 0.701, 0.2477], ["Si", 0.2156, 0.7588, 0.7395], ["O", 0.6433, 0.0257, 0.2675], ["O", 0.7323, 0.3604, 0.5349], ["O", 0.8393, 0.6098, 0.791], ["Si", 0.1482, 0.7875, 0.3966], ["O", 0.9904, 0.3213, 0.7561], ["O", 0.8272, 0.2729, 0.3007], ["O", 0.0669, 0.0504, 0.3341], ["O", 0.546, 0.7592, 0.2806], ["O", 0.9526, 0.8429, 0.5827], ["O", 0.304, 0.8005, 0.7898], ["Si", 0.4849, 0.2924, 0.2974], ["Si", 0.8276, 0.6725, 0.5957], ["Si", 0.2017, 0.5901, 0.33], ["O", 0.5211, 0.5378, 0.3956], ["O", 0.6, 0.4203, 0.3312], ["Si", 0.0741, 0.8468, 0.8583], ["O", 0.2107, 0.9198, 0.3582], ["O", 0.0285, 0.271, 0.6669], ["O", 0.0065, 0.7725, 0.4229], ["Si", 0.5925, 0.1208, 0.4144], ["O", 0.7483, 0.7198, 0.4669], ["O", 0.065, 0.7023, 0.8425], ["O", 0.7311, 0.7496, 0.6261], ["Si", 0.1061, 0.9581, 0.7556], ["O", 0.3227, 0.7792, 0.8893], ["O", 0.1277, 0.6603, 0.3609], ["O", 0.3538, 0.9516, 0.5824], ["O", 0.6759, 0.2836, 0.6252], ["O", 0.3752, 0.1371, 0.6836], ["O", 0.1072, 0.0366, 0.6462], ["O", 0.4311, 0.8175, 0.2059], ["O", 0.9658, 0.2262, 0.8492], ["O", 0.6655, 0.9232, 0.7486], ["O", 0.9395, 0.8708, 0.7611], ["Si", 0.6214, 0.2404, 0.5693], ["Si", 0.9405, 0.3194, 0.3453], ["Si", 0.3819, 0.6545, 0.6922], ["Si", 0.333, 0.0658, 0.5508], ["O", 0.6099, 0.0943, 0.5513], ["O", 0.9126, 0.4304, 0.8243], ["O", 0.9731, 0.3655, 0.5509], ["O", 0.4739, 0.1666, 0.4136], ["O", 0.2649, 0.6695, 0.2784], ["O", 0.5393, 0.9733, 0.4395], ["O", 0.4254, 0.1967, 0.7781], ["O", 0.561, 0.2068, 0.2787], ["Si", 0.0485, 0.0113, 0.5894], ["O", 0.7446, 0.1632, 0.7957], ["Si", 0.6626, 0.1553, 0.3014], ["Si", 0.9015, 0.4653, 0.5368], ["Si", 0.4122, 0.8282, 0.4593], ["O", 0.3372, 0.0378, 0.492], ["O", 0.4301, 0.0159, 0.8441], ["O", 0.7804, 0.1491, 0.6993], ["Si", 0.3288, 0.3975, 0.4844], ["Si", 0.2336, 0.1468, 0.6797], ["Si", 0.6906, 0.9073, 0.2746], ["O", 0.0898, 0.4263, 0.3209], ["O", 0.2621, 0.8008, 0.4374], ["O", 0.0044, 0.1327, 0.5752], ["O", 0.4701, 0.6602, 0.645], ["O", 0.0702, 0.6163, 0.7538], ["O", 0.3372, 0.5979, 0.3557], ["Si", 0.4972, 0.1936, 0.7246], ["O", 0.7269, 0.2348, 0.4445], ["O", 0.3685, 0.5526, 0.222], ["Si", 0.3983, 0.8545, 0.838], ["O", 0.314, 0.758, 0.6964], ["O", 0.5329, 0.0688, 0.7342], ["O", 0.7109, 0.4552, 0.42], ["O", 0.2153, 0.1057, 0.4147], ["O", 0.17, 0.8753, 0.7273], ["O", 0.4642, 0.2192, 0.5656], ["O", 0.1632, 0.1117, 0.7352], ["Si", 0.9227, 0.0296, 0.3587], ["O", 0.1952, 0.41, 0.5984], ["O", 0.4768, 0.5302, 0.5018], ["O", 0.9186, 0.8251, 0.8529], ["O", 0.2408, 0.5041, 0.6929], ["O", 0.1772, 0.9787, 0.8149], ["O", 0.5255, 0.8241, 0.8293], ["Si", 0.7469, 0.4102, 0.6646], ["Si", 0.2106, 0.0672, 0.357], ["O", 0.2865, 0.3064, 0.6662], ["O", 0.3804, 0.2862, 0.4767], ["Si", 0.6022, 0.7646, 0.6069], ["O", 0.6243, 0.1063, 0.3575], ["O", 0.1886, 0.0641, 0.5571], ["Si", 0.4888, 0.9353, 0.5651], ["O", 0.4227, 0.8307, 0.5182], ["O", 0.3412, 0.1874, 0.3265], ["O", 0.1617, 0.9093, 0.9075], ["Si", 0.638, 0.6496, 0.514], ["O", 0.1824, 0.3258, 0.5137], ["O", 0.9288, 0.4933, 0.477], ["O", 0.7938, 0.9467, 0.3207], ["O", 0.7651, 0.8959, 0.2246], ["O", 0.9395, 0.1827, 0.3686], ["O", 0.8908, 0.417, 0.6849], ["O", 0.4487, 0.3509, 0.2486], ["O", 0.4611, 0.6674, 0.7445], ["O", 0.7794, 0.6792, 0.3717], ["Si", 0.68, 0.0752, 0.7448], ["Si", 0.9051, 0.2848, 0.807], ["Si", 0.0782, 0.3022, 0.5589], ["O", 0.9093, 0.4067, 0.3856], ["Si", 0.5797, 0.7819, 0.7797], ["O", 0.7843, 0.5628, 0.6455], ["H", 0.8574, 0.9715, 0.2173], ["H", 0.3995, 0.4029, 0.2513], ["H", 0.4845, 0.9138, 0.2167], ["H", 0.4372, 0.5596, 0.1986], ["H", 0.3582, 0.7268, 0.9064], ["H", 0.331, 0.1667, 0.9017], ["H", 0.215, 0.8647, 0.9179], ["H", 0.0632, 0.2831, 0.8578]]}, "structure_after_r2scan": {"lattice_angstrom": [[11.0, 0.0, 0.0], [-5.5, 9.526, 0.0], [0.0, 0.0, 27.292]], "sites_fractional": [["Mo", 0.1561, 0.7285, 0.0555], ["S", 0.8229, 0.3949, 0.998], ["S", 0.8225, 0.3951, 0.1125], ["Mo", 0.3228, 0.063, 0.0554], ["S", 0.9892, 0.7276, 0.998], ["S", 0.9891, 0.7289, 0.1123], ["Mo", 0.1561, 0.2294, 0.0555], ["S", 0.824, 0.8963, 0.9971], ["S", 0.823, 0.8949, 0.1114], ["Mo", 0.3231, 0.5621, 0.055], ["S", 0.99, 0.2296, 0.998], ["S", 0.9887, 0.2284, 0.1126], ["Mo", 0.4902, 0.8954, 0.0553], ["S", 0.1559, 0.5621, 0.998], ["S", 0.1571, 0.5623, 0.1127], ["Mo", 0.4897, 0.3955, 0.0549], ["S", 0.1568, 0.0647, 0.9984], ["S", 0.1555, 0.062, 0.1126], ["Mo", 0.657, 0.7286, 0.054], ["S", 0.3225, 0.3952, 0.9978], ["S", 0.3236, 0.3959, 0.1123], ["Mo", 0.8229, 0.062, 0.0548], ["S", 0.4891, 0.7288, 0.9974], ["S", 0.4915, 0.7282, 0.1115], ["Mo", 0.6561, 0.2283, 0.0552], ["S", 0.3237, 0.8962, 0.9991], ["S", 0.3232, 0.8962, 0.1124], ["Mo", 0.8226, 0.5615, 0.0551], ["S", 0.4894, 0.2284, 0.9978], ["S", 0.4899, 0.2295, 0.1125], ["Mo", 0.9899, 0.8957, 0.0546], ["S", 0.6566, 0.5612, 0.9974], ["S", 0.656, 0.5627, 0.1121], ["Mo", 0.9896, 0.3956, 0.0553], ["S", 0.6561, 0.0619, 0.9978], ["S", 0.6565, 0.0616, 0.1126], ["O", 0.367, 0.2072, 0.8673], ["Si", 0.3485, 0.1347, 0.4494], ["O", 0.6882, 0.7234, 0.8015], ["O", 0.8874, 0.9219, 0.4075], ["Si", 0.8441, 0.7527, 0.8024], ["O", 0.562, 0.8799, 0.6075], ["Si", 0.3681, 0.1041, 0.8263], ["Si", 0.9308, 0.2896, 0.7024], ["O", 0.2775, 0.428, 0.4354], ["O", 0.6393, 0.334, 0.7108], ["Si", 0.8186, 0.3881, 0.4339], ["Si", 0.1956, 0.3672, 0.6567], ["Si", 0.3969, 0.5623, 0.4061], ["Si", 0.6484, 0.506, 0.3801], ["O", 0.6089, 0.744, 0.5469], ["O", 0.9358, 0.5869, 0.5704], ["O", 0.4463, 0.6998, 0.4392], ["Si", 0.8555, 0.7633, 0.42], ["Si", 0.9755, 0.5812, 0.804], ["O", 0.7122, 0.5831, 0.5519], ["Si", 0.3963, 0.6948, 0.2474], ["Si", 0.219, 0.75, 0.7409], ["O", 0.6444, 0.0174, 0.2666], ["O", 0.7318, 0.3497, 0.5338], ["O", 0.845, 0.6079, 0.7938], ["Si", 0.1457, 0.7741, 0.3971], ["O", 0.9901, 0.3163, 0.7585], ["O", 0.8265, 0.2645, 0.2998], ["O", 0.0634, 0.0352, 0.3342], ["O", 0.5383, 0.7525, 0.2805], ["O", 0.9535, 0.8329, 0.5828], ["O", 0.3085, 0.7906, 0.791], ["Si", 0.4819, 0.28, 0.2981], ["Si", 0.8287, 0.6626, 0.5958], ["Si", 0.1989, 0.5766, 0.3308], ["O", 0.5185, 0.5247, 0.3965], ["O", 0.5967, 0.4056, 0.3324], ["Si", 0.0823, 0.8484, 0.8593], ["O", 0.2085, 0.9058, 0.3584], ["O", 0.0351, 0.2588, 0.6714], ["O", 0.0041, 0.76, 0.423], ["Si", 0.5908, 0.1087, 0.4136], ["O", 0.748, 0.708, 0.4672], ["O", 0.0725, 0.7028, 0.8444], ["O", 0.7322, 0.7399, 0.626], ["Si", 0.1136, 0.9543, 0.7558], ["O", 0.3286, 0.7748, 0.8908], ["O", 0.1244, 0.6455, 0.3621], ["O", 0.3541, 0.941, 0.5824], ["O", 0.6817, 0.2757, 0.6246], ["O", 0.3817, 0.1289, 0.6826], ["O", 0.1116, 0.0225, 0.6463], ["O", 0.4189, 0.8129, 0.2069], ["O", 0.9613, 0.2197, 0.8515], ["O", 0.6764, 0.9216, 0.7509], ["O", 0.9471, 0.8677, 0.7621], ["Si", 0.6227, 0.2309, 0.5692], ["Si", 0.9376, 0.3065, 0.3449], ["Si", 0.3866, 0.6447, 0.6938], ["Si", 0.3339, 0.0554, 0.5506], ["O", 0.6102, 0.0841, 0.5515], ["O", 0.9173, 0.4286, 0.8276], ["O", 0.9716, 0.3531, 0.5503], ["O", 0.4722, 0.1547, 0.4128], ["O", 0.2576, 0.6566, 0.279], ["O", 0.536, 0.9594, 0.4376], ["O", 0.4323, 0.1904, 0.777], ["O", 0.5588, 0.1963, 0.278], ["Si", 0.0508, 0.0012, 0.59], ["O", 0.744, 0.1616, 0.7963], ["Si", 0.6621, 0.1462, 0.3005], ["Si", 0.9015, 0.4542, 0.5361], ["Si", 0.4102, 0.8162, 0.4592], ["O", 0.3388, 0.0275, 0.4919], ["O", 0.4338, 0.0096, 0.8441], ["O", 0.7839, 0.1445, 0.7003], ["Si", 0.3294, 0.3862, 0.4851], ["Si", 0.2394, 0.1373, 0.6784], ["Si", 0.6872, 0.8962, 0.2742], ["O", 0.0888, 0.4125, 0.3215], ["O", 0.2591, 0.7886, 0.4384], ["O", 0.0089, 0.1256, 0.5777], ["O", 0.4719, 0.6507, 0.6456], ["O", 0.0723, 0.6098, 0.756], ["O", 0.3351, 0.5847, 0.356], ["Si", 0.5026, 0.1841, 0.7238], ["O", 0.7245, 0.2207, 0.4446], ["O", 0.366, 0.5499, 0.2201], ["Si", 0.4027, 0.8483, 0.8391], ["O", 0.3133, 0.7433, 0.6974], ["O", 0.534, 0.0564, 0.7338], ["O", 0.7084, 0.4422, 0.421], ["O", 0.2131, 0.0921, 0.4149], ["O", 0.1779, 0.8698, 0.7291], ["O", 0.4649, 0.2085, 0.566], ["O", 0.1713, 0.1069, 0.7342], ["Si", 0.9189, 0.0153, 0.3583], ["O", 0.1887, 0.4062, 0.6012], ["O", 0.4778, 0.5185, 0.5021], ["O", 0.9271, 0.8271, 0.8542], ["O", 0.2512, 0.4902, 0.6965], ["O", 0.1848, 0.9774, 0.8152], ["O", 0.5317, 0.8208, 0.8306], ["Si", 0.7539, 0.4018, 0.6641], ["Si", 0.2077, 0.053, 0.3572], ["O", 0.2906, 0.2944, 0.6618], ["O", 0.3798, 0.2746, 0.4763], ["Si", 0.6024, 0.7537, 0.6069], ["O", 0.6243, 0.0969, 0.3567], ["O", 0.1894, 0.0534, 0.5569], ["Si", 0.4891, 0.9249, 0.5651], ["O", 0.4241, 0.8214, 0.5181], ["O", 0.3377, 0.1727, 0.3263], ["O", 0.1703, 0.916, 0.908], ["Si", 0.6385, 0.638, 0.5143], ["O", 0.1887, 0.3186, 0.5174], ["O", 0.929, 0.4808, 0.4764], ["O", 0.7905, 0.9307, 0.3201], ["O", 0.7623, 0.8841, 0.2246], ["O", 0.9345, 0.1681, 0.3677], ["O", 0.8997, 0.4106, 0.6834], ["O", 0.4456, 0.3428, 0.2502], ["O", 0.4708, 0.6657, 0.7455], ["O", 0.7767, 0.6654, 0.372], ["Si", 0.6837, 0.0701, 0.7458], ["Si", 0.9043, 0.2813, 0.8093], ["Si", 0.0793, 0.2945, 0.5607], ["O", 0.905, 0.3926, 0.3853], ["Si", 0.5875, 0.7796, 0.7813], ["O", 0.7893, 0.5545, 0.6456], ["H", 0.859, 0.9096, 0.2271], ["H", 0.385, 0.3823, 0.2536], ["H", 0.4704, 0.9087, 0.2184], ["H", 0.4462, 0.5542, 0.2041], ["H", 0.3672, 0.7254, 0.9081], ["H", 0.3433, 0.1733, 0.9005], ["H", 0.2233, 0.8724, 0.9199], ["H", 0.0242, 0.2817, 0.876]]}, "definitions": "The barrier for holes is the channel's valence edge less the insulator's, and that for electrons is the insulator's conduction edge less the channel's. By our own rule, the glass's valence edge passes over one filled level for every 20 anions, which in oxides usually puts it 0.2 to 0.7 eV under the highest, and with nitrogen can put it further. Its conduction edge passes over up to as many empty levels that are spread over fewer than ten atoms.", "notes_on_the_results": {"why_null": "The main method's barriers for electrons are left null, as their mean misses the measurements on this pair by over 1 eV. So are any other method's that miss by as much, and any estimate that is made from them. Those for holes share the same line-up and weren't compared, so they're doubtful too."}, "run_times": ["r²SCAN and HSE06 on the channel in our DFT code, 2 runs (3 to 12 atoms): 8 to 30 s each on 16 vCPUs (AMD EPYC, Intel Xeon).", "melt, quench and vibrations of the glass with PET-MAD, 6 runs (117 atoms): 2,438 to 2,602 s each on 4 vCPUs (AMD EPYC).", "r²SCAN relaxation of the glass in our DFT code, 6 runs (117 atoms): 114 to 294 s each on 16 vCPUs (AMD EPYC, Intel Xeon).", "levels of the glass in our DFT code, once with HSE06 and twice with dielectric-dependent PBE0, 6 runs (117 atoms): 205 to 374 s each on 16 vCPUs (AMD EPYC, Intel Xeon).", "melt and quench of the film with PET-MAD, 16 runs (138 atoms): 1,742 to 2,291 s each on 4 vCPUs (AMD EPYC).", "relaxation of the sheet on the film with PET-MAD and D3, 16 runs (174 atoms): 276 to 835 s each on 4 vCPUs (AMD EPYC).", "r²SCAN+rVV10 relaxation of the stack in our DFT code, 16 runs (174 atoms): 51 to 294 s each on 16 vCPUs (AMD EPYC, Intel Xeon)."]}